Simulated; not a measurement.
{"formula": "SnSe", "space_group": "Pnma", "property": "the gap's shift by zero-point motion and by warming, and its slope", "method": {"name": "the gap with temperature, starting from the crystal as relaxed in r²SCAN+rVV10", "program": "VASP 6.6.1; our DFT code; the learned potential PET-OMAD", "settings": {"functional": "r2SCAN"}, "run_in": "r²SCAN", "in_general": "Second-order perturbation theory (Allen, Heine and Cardona, non-adiabatic) shifts the ground state's band edges by PBEsol's or r²SCAN's harmonic phonons, corrected for long polar waves. Thermal expansion comes from a learned potential, which relaxes the crystal itself, and its effect from the ground state's method. Anharmonicity, spin–orbit coupling and excitons are omitted. PBE's zero-point shifts mostly lie within 25% of measured ones (Miglio and others, 2020), and slopes are usually too gentle. A run that names no functional takes r²SCAN where the tool allows that for the crystal, and otherwise PBEsol. In our tests on 15 crystals, r²SCAN's zero-point shifts were 40% over measured ones at the median. PBEsol's shifts are ABINIT's or Quantum ESPRESSO 7.5's, with our own pseudopotentials. r²SCAN's are VASP's, from displaced supercells. Our scripts join the sums and work out α, the expansion, supercells' force constants and, outside ABINIT, the longest waves."}, "values": {"zero-point_shift_of_the_gap_with_r²SCAN's_phonons_in_meV": null, "shift_of_the_gap_at_300_K_from_the_static_crystal's_with_r²SCAN's_phonons_in_meV": null, "change_of_the_gap_with_temperature_near_300_K_with_r²SCAN's_phonons_in_meV/K": null, "change_of_the_gap_with_temperature_near_300_K_at_a_fixed_lattice_with_r²SCAN's_phonons_in_meV/K": -0.344, "zero-point_shift_of_the_gap_at_a_fixed_lattice_with_r²SCAN's_phonons_in_meV": -42, "shift_of_the_gap_at_300_K_at_a_fixed_lattice_with_r²SCAN's_phonons_in_meV": -123, "band_gap_at_300_K_with_r²SCAN's_phonons_in_eV": null, "Fröhlich_coupling_α_of_the_more_strongly_coupled_carrier_with_r²SCAN's_phonons": 0.5}, "structure": {"cell": {"a": 11.528, "b": 4.121, "c": 4.576}, "sites": [["Sn", "4c", 0.1179, 0.25, 0.1161], ["Se", "4c", 0.3536, 0.25, 0.0145]], "relaxed_in": "r²SCAN+rVV10", "starting_structure": "a calculated one from the Materials Project"}, "notes_on_the_results": {"notes": ["The gap with temperature, by the non-adiabatic theory of Allen, Heine and Cardona in VASP, with r²SCAN's electrons and harmonic phonons in the ground state's own cell. Between the ground state's band edges this calculation has a gap of 0.89 eV.", "At a fixed lattice, zero-point motion moves the valence edge (at a point near k = (0, 0, 0.33)) by +16 meV and the conduction edge (at a point near k = (0, 0.32, 0)) by −26, and so the gap by −42. At 300 K these are +41, −82 and −123 meV.", "For comparison, the long-range field of polar phonons alone would bind a hole by 11 meV (α = 0.49, with ⟨√m⟩² = 0.36 electron masses), and an electron by 9 meV (α = 0.41, with ⟨√m⟩² = 0.24 electron masses). That is Fröhlich's αħω, with ε∞ = 15.1, ε₀ = 30.3 and a mean polar phonon of 22 meV. The Born charges and ε∞ are by perturbation theory in our DFT code, with r²SCAN.", "The phonons' mean energy is 13 meV. The atoms' root mean square displacements along one axis at 0 and 300 K are, in pm: Se 4.7 and 12.2; Sn 4.6 and 13.3.", "The thermal expansion is by the quasi-harmonic approximation to first order, in the learned potential PET-OMAD, on a structure that the potential relaxed and DFT didn't. Put on the ground state's own cell, it changes the volume by +0.38% at 0 K and +2.33% at 300 K, by which temperature it has changed a by +2.17%, b by +1.21% and c by −1.04%. In r²SCAN+rVV10 that moves the gap by +22 and +112 meV, with a slope of +0.412 meV/K near 300 K. That expansion may be far off, as the learned potential that gives it has no dispersion, which layers, chains and molecules need.", "At a fixed lattice, the gap changes by −0.344 meV/K near 300 K. With the expansion's +22 and +112 meV, its shifts at 0 and 300 K would be −20 and −12 meV, with a slope of +0.068 meV/K, but those totals count as no value.", "The phonons were calculated in one supercell, of 72 atoms and with one wave vector for its electrons, and interpolated to a mesh of 8×18×18, with a correction for longer polar waves. Halving that mesh moves the shifts at 0 and 300 K by 13 and 6 meV, and the slope by 0.03 meV/K."]}, "run_times": {"this_calculation": ["Our DFT code, r²SCAN single point (8 atoms, 100 k-points): 16 s on 4 vCPUs (Intel Xeon).", "Our DFT code, r²SCAN DFPT permittivity and Born charges with their ground state (8 atoms, 100 k-points, 1,008-point k-mesh for the field's response in a reduced basis): 3.1 min on 16 vCPUs (Intel Xeon).", "The learned potential PET-OMAD, relaxation, and quasi-harmonic phonons in supercells (8-atom unit cell): 59 s on 4 vCPUs (Intel Xeon).", "Our DFT code, r²SCAN+rVV10 single point, 4 runs (8 atoms, 192 k-points): 16 s each on 4 vCPUs (Intel Xeon), summing to 64 s.", "Our DFT code, r²SCAN+rVV10 single point with band energies, 8 runs (8 atoms): from 16 s (48 k-points, bands at 1 k-point) to 20 s (36 k-points, bands at 40 k-points) on 4 vCPUs, summing to 2.4 min."]}}